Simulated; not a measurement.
{"formula": "FeNb2O6", "space_group": "P2_1/c", "property": "relaxed structure and formation energy", "method": {"name": "r²SCAN+U (U = 2.5 eV on Fe)", "program": "dft", "known_error": "On oxides and halides with a U in our tests, it missed measured formation enthalpies by 0.03 eV per atom and volumes by 1% on average. Its competing phases and elements may have used any of our builds. Put on one zero, their energies agreed within 0.13 meV per atom in nine of ten, but about one magnetic run in fifty ended in another state."}, "notes": ["The energies of the metals with a U, and of O₂, F₂ and Cl₂, each have a shift that is fitted to measured formation enthalpies.", "A label such as Nb1 counts that element's sites, in the structure's order.", "The formation energy is relative to Fe's fitted energy, bcc Nb and O₂'s fitted energy.", "In our tests on oxides, the gap in r²SCAN with a U missed measured ones by 0.5 eV on average, and was about as often too wide as too narrow.", "r²SCAN+U can choose the wrong magnetic order, or give one to a crystal that really has none.", "With a U, an order of the d orbitals can distort a crystal far more than it really does."], "caution": "Some of these results are doubtful; see the notes after them.", "structure": {"cell": {"a": 5.723, "b": 5.254, "c": 15.717, "beta": 109.81}, "sites": [["Fe", "4e", 0.1561, 0.2383, 0.0004], ["Nb", "4e", 0.159, 0.5465, 0.8345], ["Nb", "4e", 0.4952, 0.5433, 0.6642], ["O", "4e", 0.0124, 0.6092, 0.9168], ["O", "4e", 0.1155, 0.6303, 0.2597], ["O", "4e", 0.1948, 0.6089, 0.5826], ["O", "4e", 0.2983, 0.2286, 0.8987], ["O", "4e", 0.4012, 0.1301, 0.2599], ["O", "4e", 0.4803, 0.7287, 0.8971]], "relaxed_in": "r²SCAN+U (U = 2.5 eV on Fe)", "before_relaxation": {"source": "a calculated one from the Materials Project", "space_group": "P2/c", "cell": {"a": 14.955, "b": 5.831, "c": 5.333, "beta": 90.42}, "sites": [["Fe", "2e", 0, 0.1428, 0.25], ["Fe", "2f", 0.5, 0.6501, 0.25], ["Nb", "4g", 0.1649, 0.3312, 0.5104], ["Nb", "4g", 0.3346, 0.1714, 0.0159], ["O", "4g", 0.0816, 0.1133, 0.5909], ["O", "4g", 0.1016, 0.4021, 0.1937], ["O", "4g", 0.241, 0.3591, 0.8371], ["O", "4g", 0.2587, 0.1417, 0.3393], ["O", "4g", 0.3981, 0.0928, 0.7043], ["O", "4g", 0.4179, 0.3917, 0.0919]]}}, "values": {"formation_energy_eV_per_atom": -2.669, "energy_above_hull_meV_per_atom": 49, "band_gap_eV": 1.63, "gap_is_direct": false, "least_direct_gap_eV": 1.7, "density_g_per_cm3": 5.04, "volume_Å3_per_atom": 12.35, "magnetic_order": "antiferromagnetic", "kind_of_order_is_decided_in_this_method": false, "net_moment_μB_per_formula_unit": 0.0, "dimensions_of_bonding": 3, "is_polar": false, "nearest_neighbours_Å": {"Nb–O": 1.79, "Fe–O": 2.03}, "neighbours": {"Fe": "6 O at 2.03 to 2.34 Å", "Nb1 and Nb2": "6 O (5 at 1.79 to 2.06 and 1 at 2.29 to 2.33 Å) [NbO₆ octahedron, uneven bonds, angles 73 to 106°]", "O1": "1 Nb at 1.79 Å and 2 Fe at 2.03 and 2.34 Å", "O2": "3 Nb (1 at 1.99, 1 at 2.03 and 1 at 2.33 Å, the nearest two 137° apart)", "O3": "1 Nb at 1.80 Å and 2 Fe at 2.10 and 2.20 Å", "O4 and O6": "2 Nb at 1.94 to 2.03 Å and 1 Fe at 2.03 to 2.16 Å", "O5": "3 Nb (1 at 1.98, 1 at 2.06 and 1 at 2.29 Å)"}, "shortest_distances_of_other_pairs_Å": {"Fe–Nb": 3.03, "Fe–Fe": 3.07, "Nb–Nb": 3.27}, "lowest_mixture_of_other_formulas": [{"formula": "Nb2O5", "space_group": "C2/c", "share_of_atoms": 0.583, "formation_energy_eV_per_atom": -2.995, "structure_is_from": "the Materials Project"}, {"formula": "Fe4Nb2O9", "space_group": "Cc", "share_of_atoms": 0.417, "formation_energy_eV_per_atom": -2.208, "structure_is_from": "the Materials Project"}], "energy_above_that_mixture_meV_per_atom": -2}, "measured": ["Measured on FeNb2O6 (columbite, Pbcn): band gap 2.08 eV (Fe2+ to Nb5+ charge transfer).", "Measured on FeNb2O6 (columbite, Pbcn): optical gap 2.08 eV (Fe2+ to Nb5+ charge-transfer transition).", "Measured on Nb2FeO6 (Pbcn): volume 11.47 Å³/atom (diffraction).", "Measured on Nb2FeO6 (Pbcn): volume 11.43 Å³/atom (diffraction)."], "notes_on_the_results": {"notes": ["DFT reaches this structure both by itself and after a learned potential has taken the relaxation's first steps. No distortion of lower symmetry was looked for, except any that an order of spins or orbitals brings, so the crystal may be unstable against one.", "The hull is built from a list of measured and predicted phases of these elements, in the same method. Most of those were relaxed by a learned potential and then loosely by DFT, which in a few left the potential's cell as it was. Where a further search of such a phase's structure and magnetic order ended lower and lowers the hull, that result counts.", "The crystal's relaxation began in space group P2/c with 36 atoms in the primitive cell, and didn't keep that symmetry.", "Through its 6 O, Fe shares edges with 2 Fe and 2 Nb, and corners with 4 Nb. Through its 6 O, each Nb shares edges with 1 Fe and 2 Nb, and corners with 2 Fe and 4 Nb (Nb–O–Nb 125 to 137°).", "The crystal lies 49 meV per atom above another structure of this formula, a measured one (COD 1008356) in space group Pbcn. That structure has a formation energy of −2.718 eV per atom and 11.6 Å³ per atom, and is listed with 36 atoms in its primitive cell. On its own mesh of k-points, that structure's gap is 1.8 eV in r²SCAN+U (a full calculation may find another magnetic order, and a gap that differs by about 1 eV).", "The magnetic order is undecided, since the lowest states are too close to rank with confidence.", "Occupations of the d shells' natural orbitals, out of 1 for each spin, with U = 2.5 eV on Fe: Fe, majority 1.00 × 2, 0.99 × 2, 0.98 and minority 0.97, 0.12, 0.08, 0.04 × 2.", "The electrons with a U may settle in several states, and this is the lowest that a search found in this cell. The orbitals with a U have less symmetry than the starting structure, and the atoms were free to follow.", "The band gap is indirect, from the zone-boundary point k = (0.5, 0, 0) to Γ. The least direct gap lies at Γ. Here k is in the reciprocal axes of the conventional cell."]}, "run_times": {"relaxation_and_ground_state": ["The learned potential PET-OMat, first guess at the structure, which DFT may not use (36 atoms): 19 s on 4 vCPUs (AMD EPYC).", "r²SCAN+U single point, 25 runs (spin-polarised): from 13 s (36 atoms, 18 k-points, light settings) to 3.4 min (72 atoms, 48 k-points) on 16 vCPUs (Intel Xeon), summing to 24 min.", "r²SCAN+U single point, 7 runs (36 atoms): from 28 s (18 k-points, light settings) to 1.8 min (24 k-points, spin-polarised) on 4 vCPUs (Intel Xeon), summing to 8.6 min.", "r²SCAN+U search for the lowest filling of the orbitals, 3 runs (36 atoms, 9 k-points, spin-polarised, light settings): 5.2 to 12 min each on 4 vCPUs (Intel Xeon), summing to 25 min.", "r²SCAN+U search for the lowest filling of the orbitals (72 atoms, 4 k-points, spin-polarised, light settings): 7.1 min on 16 vCPUs (Intel Xeon).", "r²SCAN+U relaxation, 9 runs (spin-polarised): from 29 s (36 atoms, 24 k-points, 3 steps) to 8.7 min (72 atoms, 15 k-points, 22 steps) on 16 vCPUs (Intel Xeon), summing to 21 min.", "r²SCAN+U single point with band energies, 2 runs (36 atoms, 100 k-points, spin-polarised): 96 s (bands at 30 k-points) and 2.8 min (bands at 82 k-points) on 16 vCPUs (Intel Xeon).", "Together these used 17 vCPU-hours."]}}